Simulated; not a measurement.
{"formula": "CoSn1.5Ta0.5", "space_group": "I4/mcm", "property": "random alloy", "of": {"alloy": "Co(Sn1-xTax)2", "x": 0.25}, "method": {"name": "r²SCAN on a special quasirandom cell of 48 atoms, at 0 K and without the entropy of mixing", "program": "The DFT code, and icet 4.0 for the arrangement", "known_error": "We have no test on such alloys, and in our tests on eight alloys of two metals, the mixing energy missed the measured or fitted one by 17 meV per atom on average, and by 48 in Cu–Au."}, "notes": ["In our tests on metals, r²SCAN made strong magnets' moments 14% too large on average, and gave moments to many that have no magnetic order, which can also shift a mixing energy.", "r²SCAN puts the magnetic metals Cr, Fe and Co too low in energy beside many of their compounds, so one that has been made can seem unstable, most of all where that element is among its competing phases. In our tests, the formation energies of CoSb, Co₂P, Zr₂Co, HfCo₂, FeGe, FeSi and Cr₃Si lay about 0.1 to 0.2 eV per atom above measured ones, but those of Pt's alloys with Cr or Fe (CrPt₃, FePt, FePt₃ and Fe₃Pt) lay about as far below. r²SCAN puts grey tin, the reference for Sn, about 0.1 eV per atom too far below white tin, the metal (against the real difference in Mehl et al., arXiv:2010.07168). So a metal's formation energy can be about 0.1 eV too high for each Sn atom, as our fit to measured intermetallics also finds, with a wide scatter. That changes its energy above the hull only where elemental Sn is a competing phase."], "caution": "Some of these results are doubtful; see the notes after them.", "structure": {"cell": {"a": 6.217, "c": 5.35}, "sites": [["Co", "4a", 0, 0, 0.25], [{"Sn": 0.75, "Ta": 0.25}, "8h", 0.1674, 0.6674, 0]], "relaxed_in": "r²SCAN", "starting_structure": "one between the relaxed CoSn2 and Ta2Co, both begun in the structure of CoSn2, which is a measured one from the Crystallography Open Database"}, "values": {"mixing_energy_meV_per_atom": 70.1, "interaction_parameter_eV_per_shared_site": 0.561, "formation_energy_eV_per_atom": 0.109, "net_spin_moment_μB_per_atom": null, "mean_sizes_of_spin_moments_in_atomic_spheres_μB": {"Co": 0.55}, "density_g_per_cm3": 10.52, "volume_Å3_per_atom": 17.23, "volume_above_vegards_law_percent": -1.0}, "ground_state": {"method": "r²SCAN", "program": "dft", "energy_above_hull_meV_per_atom": 233}, "notes_on_the_results": {"notes": ["Those differ slightly, which adds to the error of any difference between the runs, and can by itself fail a check.", "Among measured and predicted phases the hull is of TaCoSn (F-43m), Sn and Co, and lies 163 meV per atom below the end members in this structure, from which the mixing energy is taken.", "The mixing energy takes the end members on the cell's own k-points, and would be 70.2 meV per atom with them on their usual meshes. In our tests on small cells of metals, the k-points left errors of up to 4 meV per atom in the mixing energy.", "The cell's spins were started in the antiferromagnetic order that was found for CoSn2. No other start was tried, so a lower state may exist, and a real alloy's spins may be disordered. The mixing energy is taken from each end member's own lowest state, which for Ta2Co has no moments.", "Of its spins, 5 of the 14 on Co ended reversed.", "The structure is the supercell's average, in CoSn2's symmetry, and the atoms lie up to 0.20 Å from its sites. A learned potential took the relaxation's first steps, and DFT finished it.", "The formation energy is relative to ferromagnetic fcc Co (lower in r²SCAN than its usual form), grey Sn and bcc Ta.", "The cell's net moment of 0.02 μB per atom doesn't count as a value, since it may depend on this one arrangement, and on how its spins were started."]}, "run_times": {"this_property": ["r²SCAN single point, 13 runs: from 4 s (6 atoms, 7×7×7 k-mesh, light settings) to 19 s (12 atoms, 144 k-points, spin-polarised, light settings) on 4 vCPUs, summing to 2.2 min.", "r²SCAN single point (12 atoms, 180 k-points, spin-polarised, light settings): 15 s on 16 vCPUs (AMD EPYC).", "r²SCAN relaxation, 2 runs (6 atoms, 7×7×7 k-mesh): 6 s (5 steps) and 6 s (4 steps) on 4 vCPUs (Intel Xeon 6975P-C).", "r²SCAN relaxation, 2 runs: 7 s (6 atoms, 768 k-points, 4 steps) and 13 s (12 atoms, 180 k-points, spin-polarised, 5 steps) on 16 vCPUs (AMD EPYC).", "r²SCAN single point with band energies (12 atoms, 384 k-points, bands at 123 k-points, spin-polarised): 67 s on 4 vCPUs (Intel Xeon 6975P-C).", "r²SCAN single point with density of states (12 atoms, 108 k-points, 864-point k-mesh for the density of states, spin-polarised): 40 s on 4 vCPUs (Intel Xeon Platinum 8488C).", "r²SCAN+SOC single point with density of states (12 atoms, 108 k-points, 864-point k-mesh for the density of states): 2.0 min on 16 vCPUs (AMD EPYC).", "The learned potential PET-OMat, first guess at the structure, which DFT may not use (6 atoms): 9 s on 4 vCPUs (AMD EPYC).", "r²SCAN single point, 11 runs: from 6 s (6 atoms, 7×7×7 k-mesh, light settings) to 28 s (12 atoms, 180 k-points, spin-polarised, light settings) on 4 vCPUs (AMD EPYC), summing to 2.6 min.", "r²SCAN single point, 3 runs (spin-polarised): from 15 s (12 atoms, 180 k-points, light settings) to 6.9 min (48 atoms, 5×5×5 k-mesh) on 16 vCPUs (AMD EPYC), summing to 7.4 min.", "r²SCAN relaxation, 4 runs (6 atoms): from 7 s (192 k-points, 2 steps) to 28 s (5×5×5 k-mesh, spin-polarised, 10 steps) on 4 vCPUs (AMD EPYC), summing to 64 s.", "r²SCAN single point (6 atoms, 4×4×4 k-mesh, spin-polarised): 14 s on 4 vCPUs (AMD EPYC).", "r²SCAN single point with band energies (6 atoms, 8×8×8 k-mesh, bands at 216 k-points): 20 s on 4 vCPUs (AMD EPYC).", "The learned potential PET-OMat, relaxations of the shaken end members, with the choice of their supercell (48 atoms): 24 s on 4 vCPUs (AMD EPYC).", "icet and the learned potential PET-OMat, search for a special quasirandom structure, and its relaxation to start DFT from (48 atoms): 26 s on 4 vCPUs (AMD EPYC).", "r²SCAN relaxation, with its SCF unconverged, 2 runs (48 atoms, 4×4×4 k-mesh, spin-polarised): 67 to 68 min each on 16 vCPUs (AMD EPYC).", "r²SCAN relaxation, unconverged (48 atoms, 4×4×4 k-mesh, spin-polarised, 6 steps): 5.6 h on 32 vCPUs (Intel Xeon).", "r²SCAN relaxation (48 atoms, 4×4×4 k-mesh, spin-polarised, 4 steps): 3.1 h on 32 vCPUs (Intel Xeon).", "Together these used 319 vCPU-hours.", "Of these, the runs added for a random alloy's supercell (methods run: r²SCAN, a learned potential) used 318 vCPU-hours.", "A calculation may also rest on runs that weren't added for it.", "Its runs, timed or not, include those on its pure end members."]}}